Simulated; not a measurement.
{"formula": "Pb5(PO4)3I", "space_group": "P6_3/m", "property": "refractive index and optical absorption", "method": {"name": "r²SCAN with spin–orbit coupling, by independent particles, with the shift that would give HSE06's gap without the coupling, and without excitons, local fields or phonons", "program": "dft", "known_error": "In our tests it missed 15 measured gaps of compounds of Tl, Pb or Bi by 0.4 eV on average, mostly too low, and eight refractive indices were 4% too high."}, "notes": ["Each transition is smeared by 0.1 eV, which limits how well an onset is placed.", "In our tests on five halides of Tl or Pb, HSE06's gap with the coupling was 0.4 to 1.0 eV narrower than the measured one.", "The remaining notes are on the crystal's structure and ground state.", "The gap in r²SCAN is typically 20 to 30% too narrow, by our tests.", "With spin–orbit coupling a gap in r²SCAN is usually too narrow, so it needn't be nearer the real one than the gap without."], "caution": "The crystal's structure or ground state is in some doubt; see the notes after the results.", "values": {"refractive_index_at_long_wavelengths": 2.15, "electronic_permittivity": 4.61, "refractive_index_at_589_nm": 2.24, "refractive_index_at_589_nm_by_polarisation": {"across c": 2.23, "along c": 2.26}, "birefringence_at_long_wavelengths": 0.022, "birefringence_at_589_nm": 0.032, "abbe_number": null, "onset_of_direct_absorption_at_1_per_μm_eV": 3.59, "onset_above_band_gap_eV": 0.92, "onset_of_direct_absorption_at_10_per_μm_eV": 3.87, "direct_absorption_at_589_nm_per_μm": 0, "efficiency_of_an_ideal_solar_cell_0.5_μm_thick_by_direct_absorption_percent": 1.2}, "structure": {"cell": {"a": 10.301, "c": 7.357}, "sites": [["Pb", "4f", "1/3", "2/3", 0.0069], ["Pb", "6h", 0.2766, 0.0157, 0.25], ["P", "6h", 0.4186, 0.3746, 0.25], ["O", "6h", 0.1236, 0.6345, 0.25], ["O", "6h", 0.5411, 0.1367, 0.25], ["O", "12i", 0.0967, 0.3692, 0.5801], ["I", "2b", 0, 0, 0]], "relaxed_in": "r²SCAN", "starting_structure": "a calculated one from the Materials Project"}, "ground_state": {"method": "r²SCAN", "program": "dft", "energy_above_hull_meV_per_atom": 19, "magnetic_order": "none"}, "notes_on_the_results": {"notes": ["Every transition is moved up by 0.51 eV, which without the coupling would make the least direct gap 3.17 eV, as in HSE06. The coupling narrows r²SCAN's least direct gap by 0.49 eV, to 2.17 eV, which the shift makes 2.68 eV. It narrows r²SCAN's band gap by 0.49 eV, and the same change turns the 3.17 eV in HSE06 into 2.68 eV.", "Direct absorption that is under 1 per μm, but can still matter in a thick piece, begins at the least direct gap of 2.68 eV.", "Some polarisation reaches 1 per μm at 3.54 eV, and at 3.72 eV all of them do, a spread of 0.18 eV. By axis, it is first reached at 3.72 eV across c and 3.54 eV along c.", "Up to 10 eV, the mean ε₂, smoothed by 0.1 eV, has peaks of 4.4 at 4.9 eV and 5.3 at 6.4 eV.", "The mean index rises by 0.0754 from 656 to 486 nm, for an Abbe number of 16.4, which doesn't count, since the crystal absorbs at or near those wavelengths.", "Sunlight (AM1.5G) offers 4.2 mA/cm² above the band gap of 2.68 eV, of which a film 500 nm thick on a mirror, with no reflection at its front, absorbs 0.5. With only the radiative loss of a perfect absorber with that gap, a film's efficiency would be 1.2%.", "Without the coupling, by the same functional and shift, absorption would reach 1 per μm at 4.18 eV, which is 1.01 eV above its band gap of 3.17 eV; the spread between polarisations would be 0.09 eV; the index at 589 nm would be 2.16; the Abbe number would be 22.3; a film's efficiency would be 0.1%.", "The remaining notes are on the crystal's structure and ground state.", "The ground state's band edges weren't searched for again with spin–orbit coupling, so its gap with that may be too wide."]}, "run_times": {"this_property": ["r²SCAN single point (42 atoms, 3×3×3 k-mesh): 16 s on 4 vCPUs (AMD EPYC).", "r²SCAN single point (42 atoms, 80 k-points): 14 s on 16 vCPUs (AMD EPYC).", "HSE06 single point with band energies (42 atoms, 3×3×3 k-mesh, bands at 1 k-point): 43 s on 32 vCPUs (AMD EPYC).", "r²SCAN+SOC single point with band energies (42 atoms, 3×3×3 k-mesh, with a search for the band edges over many further k-points): 34 s on 16 vCPUs (AMD EPYC).", "r²SCAN+SOC single point with independent-particle optics (42 atoms, 36 k-points, 972-point k-mesh for the optics, 624 bands): 17 min on 16 vCPUs (AMD EPYC).", "r²SCAN single point with independent-particle optics, 2 runs (42 atoms, 36 k-points, 312 bands): 46 s (k·p interpolation between the k-points) and 2.4 min (972-point k-mesh for the optics) on 16 vCPUs (AMD EPYC).", "Together these used 6.0 vCPU-hours."]}}